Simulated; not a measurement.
{"formula": "Ba3Ga4Sn7", "space_group": "C2/m", "property": "orbital make-up of the electronic states", "method": {"name": "r²SCAN, with Löwdin's projections of the states", "program": "our DFT code", "known_error": "In our tests on 61 crystals, our DFT code and VASP agreed within 0.05 eV on a centre and 1 point on a share nine times in ten, but another choice of orbitals often changes a share by 10 to 60% of itself, and typically moves a centre by 0.1 eV, or by 0.3 for an early metal's d and 0.7 for a metal's p."}, "notes": ["Our DFT code projects the states on free atoms' orbitals, made orthogonal by Löwdin's method, and our own script averages over energy, so counts and shares are approximate.", "A shell's centre is the mean energy of the middle 80% of its filled states, over all its element's atoms, and its marks are the means around their 10% and 90% points. Its count includes its share of the bonds, so a formally empty shell has one too.", "Energies are from the Fermi level, and states are counted down to −17 eV. A shell may have gaps between its marks, so its centre is a mean and needn't be a level. Weight in a distant band can pull a mark far out, and the centre too.", "Densities of states are of both spins, and are converged to about 5%, except beside narrow peaks and in dips. Those at the Fermi level are averaged over about 0.1 eV, so beside a steep edge they take in its tail.", "The rest of the states lies in shells that aren't named, such as most elements' outer s, or in no orbital, as between the atoms. Most metals' empty p shells aren't projected on, so their neighbours' counts and shares take in part of that weight.", "The empty d shell of Ba is projected on for the shares, and not for the counts.", "The d shell of Ba is wide enough to take in part of the neighbours' states, so its weight at the Fermi level can be too high.", "These states are calculated without spin–orbit coupling, which would split Ba 5p and Sn 5p.", "The remaining notes are on the crystal's structure and ground state.", "r²SCAN puts grey tin, the reference for Sn, about 0.1 eV per atom too far below white tin, the metal (against the real difference in Mehl et al., arXiv:2010.07168). So a metal's formation energy can be about 0.1 eV too high for each Sn atom, as our fit to measured intermetallics also finds, with a wide scatter. That changes its energy above the hull only where elemental Sn is a competing phase."], "values": {"filled_shells": {"Ba 5p": {"electrons_per_atom": 5.9, "centre_eV": -14.17, "lower_mark_eV": -14.3, "upper_mark_eV": -13.5}, "Ga 4s": {"electrons_per_atom": 1.4, "centre_eV": -6.17, "lower_mark_eV": -9.5, "upper_mark_eV": -1.9}, "Ga 4p": {"electrons_per_atom": 2.2, "centre_eV": -3.45, "lower_mark_eV": -8.9, "upper_mark_eV": -0.8}, "Sn 5s": {"electrons_per_atom": 1.5, "centre_eV": -7.05, "lower_mark_eV": -9.6, "upper_mark_eV": -2.3}, "Sn 5p": {"electrons_per_atom": 2.7, "centre_eV": -2.91, "lower_mark_eV": -7.6, "upper_mark_eV": -0.7}}, "states_at_the_fermi_level_per_eV_per_atom": 0.33, "mean_states_per_eV_per_atom_in_ranges_from_the_fermi_level": {"−1.5 to 0 eV": 0.4, "−0.3 to 0 eV": 0.38, "0 to 0.3 eV": 0.36, "0 to 1.5 eV": 0.53}, "shares_at_the_fermi_level_percent": {"Sn 5p": 43, "Ga 4p": 17, "Ba 5d": 17, "Sn 5s": 10, "Ga 4s": 8, "the rest": 5}, "states_at_the_fermi_level_per_eV_per_atom_of_its_element": {"Ba 5d": 0.27, "Ga 4s": 0.091, "Ga 4p": 0.2, "Sn 5s": 0.064, "Sn 5p": 0.29}}, "structure": {"cell": {"a": 18.579, "b": 4.896, "c": 10.567, "beta": 124.16}, "sites": [["Ba", "2a", 0, 0, 0], ["Ba", "4i", 0.3194, 0, 0.3106], ["Ga", "4i", 0.1483, 0, 0.8781], ["Ga", "4i", 0.3313, 0, 0.702], ["Sn", "2c", 0, 0, 0.5], ["Sn", "4i", 0.1562, 0, 0.4188], ["Sn", "4i", 0.3308, 0, 0.9644], ["Sn", "4i", 0.4922, 0, 0.7206]], "relaxed_in": "r²SCAN", "starting_structure": "a calculated one from the Alexandria database"}, "ground_state": {"method": "r²SCAN", "program": "our DFT code", "energy_above_hull_meV_per_atom": 96, "magnetic_order": "none"}, "notes_on_the_results": {"notes": ["Within 1.5 eV of the Fermi level the density of states, per eV and atom and averaged over about 0.1 eV, is highest (0.67) at the upper end of that range. Within 1.5 eV of the Fermi level it is lowest (0.31) at +0.10 eV."]}, "run_times": {"this_property": ["Our DFT code, r²SCAN single point with density of states, 2 runs (14 atoms, 8×8×8 k-mesh, 15×15×15 k-mesh for the density of states): 6.7 to 6.8 min each on 16 vCPUs (Intel Xeon).", "Of these, the runs added for the analysis of the shells (methods run: r²SCAN) used 1.8 vCPU-hours.", "Of these, the runs added for the analysis of the Fermi level (methods run: r²SCAN) used 1.8 vCPU-hours.", "A calculation may also rest on runs that weren't added for it."]}}